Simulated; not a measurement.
{"formula": "La2NiGa2", "space_group": "C2/m", "property": "orbital make-up of the electronic states", "method": {"name": "r²SCAN, with Löwdin's projections of the states", "program": "our DFT code", "known_error": "In our tests on 61 crystals, our DFT code and VASP agreed within 0.05 eV on a centre and 1 point on a share nine times in ten, but another choice of orbitals often changes a share by 10 to 60% of itself, and typically moves a centre by 0.1 eV, or by 0.3 for an early metal's d and 0.7 for a metal's p."}, "notes": ["Our DFT code projects the states on free atoms' orbitals, made orthogonal by Löwdin's method, and our own script averages over energy, so counts and shares are approximate.", "A shell's centre is the mean energy of the middle 80% of its filled states, over all its element's atoms, and its marks are the means around their 10% and 90% points. Its count includes its share of the bonds, so a formally empty shell has one too.", "Energies are from the Fermi level, and states are counted down to −12 eV, or −17 for La 5d, Ga 4s and Ga 4p. A shell may have gaps between its marks, so its centre is a mean and needn't be a level. Weight in a distant band can pull a mark far out, and the centre too.", "Densities of states are of both spins, and are converged to about 5%, except beside narrow peaks and in dips. Those at the Fermi level are averaged over about 0.1 eV, so beside a steep edge they take in its tail.", "The rest of the states lies in shells that aren't named, such as most elements' outer s, or in no orbital, as between the atoms. Most metals' empty p shells aren't projected on, so their neighbours' counts and shares take in part of that weight.", "The d shell of La is wide enough to take in part of the neighbours' states, so its weight in the filled states and at the Fermi level can be too high.", "The f shell of La is empty in the free atom, so its count is mixed in from other states, and its weight in the filled states and at the Fermi level depends much on the projection."], "values": {"filled_shells": {"La 5d": {"electrons_per_atom": 2.1, "centre_eV": -1.92, "lower_mark_eV": -5.8, "upper_mark_eV": -0.3}, "La 4f": {"electrons_per_atom": 0.2, "centre_eV": -1.27, "lower_mark_eV": -3.6, "upper_mark_eV": -0.2}, "Ni 3d": {"electrons_per_atom": 8.8, "centre_eV": -1.94, "lower_mark_eV": -2.5, "upper_mark_eV": -1.1}, "Ga 4s": {"electrons_per_atom": 1.2, "centre_eV": -6.16, "lower_mark_eV": -7.5, "upper_mark_eV": -3.3}, "Ga 4p": {"electrons_per_atom": 2.2, "centre_eV": -1.77, "lower_mark_eV": -4.7, "upper_mark_eV": -0.3}}, "states_at_the_fermi_level_per_eV_per_atom": 0.76, "mean_states_per_eV_per_atom_in_ranges_from_the_fermi_level": {"−1.5 to 0 eV": 0.79, "−0.3 to 0 eV": 0.83, "0 to 0.3 eV": 0.73, "0 to 1.5 eV": 0.77}, "shares_at_the_fermi_level_percent": {"La 5d": 43, "Ga 4p": 31, "Ni 3d": 13, "La 4f": 5, "Ga 4s": 2, "the rest": 7}, "states_at_the_fermi_level_per_eV_per_atom_of_its_element": {"La 5d": 0.81, "La 4f": 0.097, "Ni 3d": 0.48, "Ga 4s": 0.037, "Ga 4p": 0.6}}, "structure": {"cell": {"a": 11.765, "b": 3.869, "c": 11.797, "beta": 116.64}, "sites": [["La", "4i", 0.0974, 0, 0.3835], ["La", "4i", 0.2792, 0, 0.8567], ["Ni", "4i", 0.4382, 0, 0.1996], ["Ga", "4i", 0.0298, 0, 0.91], ["Ga", "4i", 0.3839, 0, 0.3874]], "relaxed_in": "r²SCAN", "starting_structure": "a calculated one from the Alexandria database"}, "ground_state": {"method": "r²SCAN", "program": "our DFT code", "energy_above_hull_meV_per_atom": 70, "magnetic_order": "none"}, "notes_on_the_results": {"notes": ["Within 1.5 eV of the Fermi level the density of states, per eV and atom and averaged over about 0.1 eV, is highest (1.02) at +0.65 eV. It stays above half of that from −2.78 to +1.33 eV, which reaches beyond those 1.5 eV. Within 1.5 eV of the Fermi level it is lowest (0.42) at +1.40 eV."]}, "run_times": {"this_property": ["Our DFT code, r²SCAN single point with density of states (10 atoms, 10×10×10 k-mesh, 18×18×18 k-mesh for the density of states): 4.7 min on 16 vCPUs (AMD EPYC)."]}}